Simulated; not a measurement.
{"formula": "Ca2TiWO6", "space_group": "P-1", "property": "refractive index and optical absorption", "method": {"name": "r²SCAN+U by independent particles, moved to HSE06's gap, without excitons, local fields, phonons or spin–orbit coupling", "program": "dft", "known_error": "We have no test on magnets, and in our tests on 54 other crystals with direct gaps over 1.2 eV, it missed the refractive index measured below the gap by 3% on average."}, "notes": ["In a magnet one shift for all transitions is crude, and those within an ion's own shell, which colour many such crystals, are missing. If p, d or f levels of W form a band edge, spin–orbit coupling mixes them, which can brighten a weak or forbidden transition, though not one that parity forbids, and can shrink the spread between polarisations.", "Spin–orbit coupling, which is left out, may change the gap and this spectrum.", "The onsets share the error of HSE06's gap. In our one test on a magnet of a 4d or 5d metal HSE06's gap was about 2 eV wider than the measured one, and in 44 magnetic insulators of 3d metals it missed by 0.7 eV on average.", "The remaining notes are on the crystal's structure and ground state.", "The gap in r²SCAN+U may be too narrow, but a U on Mo or W can also open a gap in a crystal that is really a metal.", "The magnetic orders were compared without spin–orbit coupling, which is strong on W, and can change which is lowest.", "r²SCAN+U can choose the wrong magnetic order, or give one to a crystal that really has none.", "With a U, an order of the d orbitals can distort a crystal far more than it really does."], "caution": "Some of these results are doubtful; see the notes after them.", "structure": {"cell": {"a": 5.436, "b": 5.454, "c": 5.48, "alpha": 118.98, "beta": 119.63, "gamma": 90.34}, "sites": [["Ca", "2i", 0.2447, 0.7659, 0.5108], ["Ti", "1a", 0, 0, 0], ["W", "1e", 0.5, 0.5, 0], ["O", "2i", 0.1947, 0.1934, 0.4855], ["O", "2i", 0.2358, 0.3419, 0.0829], ["O", "2i", 0.3088, 0.8128, 0.0084]], "relaxed_in": "r²SCAN+U (U = 1.4 eV on Ti and 3 eV on W)", "starting_structure": "a calculated one from the Alexandria database"}, "values": {"refractive_index_at_long_wavelengths": 2.62, "electronic_permittivity": 6.85, "refractive_index_at_589_nm": 1.07, "refractive_index_at_589_nm_by_polarisation": {"nearly perpendicular to the ab plane": 0.82, "at 32° from b": 1.27, "at 32° from a": 1.13}, "birefringence_at_long_wavelengths": 0.148, "birefringence_at_589_nm": 0.445, "abbe_number": null, "onset_of_direct_absorption_at_1_per_μm_eV": 1.36, "onset_above_band_gap_eV": 1.08, "onset_of_direct_absorption_at_10_per_μm_eV": 1.66, "direct_absorption_at_589_nm_per_μm": 26, "efficiency_of_an_ideal_solar_cell_0.5_μm_thick_by_direct_absorption_percent": 1.8}, "ground_state": {"method": "r²SCAN+U", "program": "dft", "energy_above_hull_meV_per_atom": 70, "magnetic_order": "antiferromagnetic"}, "notes_on_the_results": {"notes": ["Every transition is moved down by 0.17 eV, which makes the least direct gap 0.69 eV, as in HSE06. The band gap in HSE06 is 0.27 eV, and without phonons nothing is absorbed between the two.", "The transition across r²SCAN+U's least direct gap is forbidden or nearly so: its Kane energy 2|p|²/m is under 0.01 eV. The first transition at that point whose mean Kane energy is 1 eV or more lies 1.11 eV higher.", "Direct absorption that is under 1 per μm, but can still matter in a thick piece, begins at the least direct gap of 0.69 eV.", "Some polarisation reaches 1 per μm at 1.13 eV, and at 1.47 eV all of them do, a spread of 0.34 eV. The first polarisation lies at 27° from a and the last at 21° from c, 88° apart.", "Up to 8 eV, the mean ε₂, smoothed by 0.1 eV, has peaks of 14 at 1.8 eV, 5.3 at 4.9 eV and 4.9 at 7.0 eV.", "Light of 589 nm lies above the direct gap, so the index there is the real part of a complex one, which we haven't tested and which can change fast with the wavelength. The mean index doesn't rise from 656 nm to 486, where it is 2.20 and 1.81, so it has no Abbe number.", "The mean indices, the absorption, its onsets and the efficiency are from n and k averaged over the three principal polarisations, whose permittivities are the eigenvalues of the complex tensor. The electronic permittivity is the mean of those eigenvalues in the static limit, and so needn't be the mean index squared. At 589 nm the three polarisations have indices of 0.82, 1.11 and 1.28, and coefficients 4πk/λ of 45, 12 and 20 per μm. The onsets that are given for single polarisations are for linear ones, which needn't be these. Where the polarisations differ much, a real film or powder can be far from their mean, depending on its grains' size and orientation. Strong transitions at lower photon energies push at least one polarisation's ε₁ near or below zero there. Local fields and those transitions' lifetimes would move and weaken that resonance, so the values at this wavelength are only rough.", "Sunlight (AM1.5G) offers 69.0 mA/cm² above the band gap of 0.27 eV, of which a film 500 nm thick on a mirror, with no reflection at its front, absorbs 39.6 by direct transitions. With only the radiative loss of a perfect absorber with that gap, a film's efficiency would be 1.8%. With so indirect a gap a real film also absorbs with a phonon's help, as silicon does, and could be far more efficient.", "Where absorption is strong near so narrow a direct gap, a small error in that gap changes the index greatly, even at long wavelengths. So the index, the permittivity and any birefringence may be far off.", "HSE06 can hold up moments and open a false gap in a compound of a 4d or 5d metal that is really a metal, as many ruthenates and molybdates are.", "The remaining notes are on the crystal's structure and ground state.", "The crystal's relaxation began in space group C2/m with 10 atoms in the primitive cell, and didn't keep that symmetry.", "Another structure of this formula, one from the Materials Project in space group P2_1/c, lies 19 meV per atom below the crystal.", "The lowest calculated mixture of competing phases rests on the fitted energy of W, with which that metal's compounds are usually off by 0.1 eV for each of its atoms, and seldom by over 0.3. Alloys and other metal-rich compounds of W are left out in r²SCAN+U, and one of them might lower the mixture."]}, "run_times": {"this_property": ["HSE06 single point, 2 runs (20 atoms, 32 k-points, spin-polarised): 91 to 92 s each on 16 vCPUs (Intel Xeon).", "PBEsol+U single point, 2 runs (20 atoms, 12 k-points, spin-polarised): 9 to 16 s each on 4 vCPUs (Intel Xeon).", "PBEsol+U search for the lowest filling of the orbitals (20 atoms, 12 k-points, spin-polarised, light settings): 63 s on 4 vCPUs (Intel Xeon).", "r²SCAN+U single point with independent-particle optics (20 atoms, 450 k-points, 176 bands, k·p interpolation between the k-points, spin-polarised): 5.5 min on 16 vCPUs (Intel Xeon).", "r²SCAN+U single point with independent-particle optics (20 atoms, 450 k-points, 1 k-point for the optics, 66 empty bands, spin-polarised): 4.8 min on 16 vCPUs (Intel Xeon).", "Together these used 3.7 vCPU-hours."]}}